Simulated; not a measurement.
{"material": "amorphous Ti₀.₉Al₀.₁O₁.₆₇N₀.₁₉ on GaN", "family": "amorphous insulators on GaN and silicon carbide", "design": {"channel": "GaN", "host": "Ti", "guest": "Al", "share": 0.1, "nitrogen": 0.1}, "what": "one periodic stack of amorphous Ti₀.₉Al₀.₁O₁.₆₇N₀.₁₉ and GaN(0001), with two interfaces", "formula": "Al4Ga120Ti36H18N128O75", "method": "Quenched from the melt with the learned potential PET-MAD, and partly relaxed in r²SCAN with the channel's inner planes held. The barriers use this stack's line-up, HSE06 edges for the channel, and dielectric-dependent PBE0 edges for the vibrating glass. The channel is two mirrored halves, whose backs are capped with hydrogen and face each other across a gap.", "check_against_measurements": {"summary": "Barriers for holes were compared with 18 photoemission values from three groups, mostly of simple oxides on GaN. A change of insulator within one group's values was 0.63 eV off, against 1.03 eV for predicting no change, but among the metal oxides alone it was hardly better than predicting no change. Barriers for electrons failed the same check (1.6 eV off, no better than no change), and oxynitrides, the interface's own dipole and the other properties are unchecked.", "properties": {"barrier for holes": {"bar": "missed, with an error in a change of 0.63 eV, where 0.5 was allowed and predicting no change gives 1.03", "least_change_taken_as_resolved": "0.65 eV"}}, "failed": {"barrier for electrons": "an error in a change of 1.63 eV, against a bar of 0.50 and 1.60 for predicting no change"}}, "known_limit": "Against 12 measured cases on GaN and SiC, ten of this method's conduction edges were within about 0.8 eV, as often high as low. MgO's was about 3 eV too low, and that of an oxide of Al and Ti 1.5 eV too high. So a change in the barrier for electrons between insulators was no better than predicting none.", "caveats": ["By our own rule, a cell is partly crystallised if its cations' strongest Bragg peak is over half a perfect crystal's. Glassy ones have 0.15 to 0.4 of it, and some lie between.", "The hybrid's gaps of these glasses can miss those of real films by about 2 eV either way. Silica's is 9.9 eV against a measured 8.9 (Afanas'ev and Stesmans, 2000), and MgO's barriers on GaN are 2.3 eV for holes and 0.1 for electrons, against a measured 1.2 and 2.8 (Supardan and colleagues, 2019)."], "why_null": "On GaN, this method put the conduction edge about 3 eV too low for MgO, and 1.5 eV too high for an oxide of Al and Ti, so it gives no barrier for electrons for insulators like those.", "against_photoemission": "This very pair wasn't compared. In the check's TiO₂ on GaN, the insulator's conduction edge over the channel's valence edge is 0.53 eV above one group's measured value, and the barrier for holes is 0.34 eV above one group's measured value. Nitrogen moves the valence edge, and this design may miss by another amount.", "quench_ps": 14.1, "partly_crystallised": false, "strongest_bragg_peak_of_the_cations": 0.203, "barriers_ev": {"electrons": null, "holes": 0.433}, "r2scan_gap_at_one_k_point_ev": 1.869, "largest_force_left_ev_angstrom": 0.107, "structure_from_learned_potential": {"lattice_angstrom": [[9.567, 5.524, 0.0], [-9.567, 5.524, 0.0], [0.0, 0.0, 45.291]], "sites_fractional": [["Ga", 0.0051, 0.5066, 0.6216], ["Ga", 0.1668, 0.8392, 0.6187], ["Ga", 0.0009, 0.0014, 0.6185], ["Ga", 0.1699, 0.3348, 0.6214], ["Ga", 0.3315, 0.6641, 0.6144], ["Ga", 0.3402, 0.1715, 0.6196], ["Ga", 0.4922, 0.4957, 0.6175], ["Ga", 0.6651, 0.8327, 0.6216], ["Ga", 0.4937, 0.9972, 0.6188], ["Ga", 0.667, 0.3353, 0.6179], ["Ga", 0.8368, 0.6701, 0.6194], ["Ga", 0.8329, 0.1711, 0.6193], ["N", 0.1654, 0.6713, 0.6052], ["N", 0.3328, 0.0021, 0.6041], ["N", 0.1701, 0.1685, 0.6063], ["N", 0.3276, 0.4955, 0.6031], ["N", 0.5028, 0.8349, 0.6047], ["N", 0.5038, 0.335, 0.6034], ["N", 0.6653, 0.6659, 0.6072], ["N", 0.8308, 0.0008, 0.6064], ["N", 0.6639, 0.1651, 0.6061], ["N", 0.8371, 0.5027, 0.6062], ["N", 0.9998, 0.8366, 0.6041], ["N", 0.0021, 0.3383, 0.6064], ["Ga", 0.1653, 0.6671, 0.5619], ["Ga", 0.3332, 0.0004, 0.5618], ["Ga", 0.1678, 0.1675, 0.5627], ["Ga", 0.332, 0.498, 0.561], ["Ga", 0.5016, 0.8344, 0.5618], ["Ga", 0.5002, 0.3329, 0.5613], ["Ga", 0.6666, 0.6669, 0.5628], ["Ga", 0.8326, 0.9998, 0.5626], ["Ga", 0.6662, 0.1662, 0.5623], ["Ga", 0.8345, 0.5006, 0.5625], ["Ga", 0.0003, 0.8341, 0.5616], ["Ga", 0.0012, 0.3347, 0.5629], ["N", 0.0, 0.5, 0.548], ["N", 0.1667, 0.8333, 0.548], ["N", 0.0, 0.0, 0.548], ["N", 0.1667, 0.3333, 0.548], ["N", 0.3333, 0.6667, 0.548], ["N", 0.3333, 0.1667, 0.548], ["N", 0.5, 0.5, 0.548], ["N", 0.6667, 0.8333, 0.548], ["N", 0.5, 0.0, 0.548], ["N", 0.6667, 0.3333, 0.548], ["N", 0.8333, 0.6667, 0.548], ["N", 0.8333, 0.1667, 0.548], ["Ga", 0.0, 0.5, 0.5048], ["Ga", 0.1667, 0.8333, 0.5048], ["Ga", 0.0, 0.0, 0.5048], ["Ga", 0.1667, 0.3333, 0.5048], ["Ga", 0.3333, 0.6667, 0.5048], ["Ga", 0.3333, 0.1667, 0.5048], ["Ga", 0.5, 0.5, 0.5048], ["Ga", 0.6667, 0.8333, 0.5048], ["Ga", 0.5, 0.0, 0.5048], ["Ga", 0.6667, 0.3333, 0.5048], ["Ga", 0.8333, 0.6667, 0.5048], ["Ga", 0.8333, 0.1667, 0.5048], ["N", 0.1667, 0.6667, 0.4907], ["N", 0.3333, 1.0, 0.4907], ["N", 0.1667, 0.1667, 0.4907], ["N", 0.3333, 0.5, 0.4907], ["N", 0.5, 0.8333, 0.4907], ["N", 0.5, 0.3333, 0.4907], ["N", 0.6667, 0.6667, 0.4907], ["N", 0.8333, 1.0, 0.4907], ["N", 0.6667, 0.1667, 0.4907], ["N", 0.8333, 0.5, 0.4907], ["N", 0.0, 0.8333, 0.4907], ["N", 1.0, 0.3333, 0.4907], ["Ga", 0.1667, 0.6667, 0.4475], ["Ga", 0.3333, 1.0, 0.4475], ["Ga", 0.1667, 0.1667, 0.4475], ["Ga", 0.3333, 0.5, 0.4475], ["Ga", 0.5, 0.8333, 0.4475], ["Ga", 0.5, 0.3333, 0.4475], ["Ga", 0.6667, 0.6667, 0.4475], ["Ga", 0.8333, 1.0, 0.4475], ["Ga", 0.6667, 0.1667, 0.4475], ["Ga", 0.8333, 0.5, 0.4475], ["Ga", 0.0, 0.8333, 0.4475], ["Ga", 1.0, 0.3333, 0.4475], ["N", 0.0, 0.5, 0.4333], ["N", 0.1667, 0.8333, 0.4333], ["N", 0.0, 0.0, 0.4333], ["N", 0.1667, 0.3333, 0.4333], ["N", 0.3333, 0.6667, 0.4333], ["N", 0.3333, 0.1667, 0.4333], ["N", 0.5, 0.5, 0.4333], ["N", 0.6667, 0.8333, 0.4333], ["N", 0.5, 0.0, 0.4333], ["N", 0.6667, 0.3333, 0.4333], ["N", 0.8333, 0.6667, 0.4333], ["N", 0.8333, 0.1667, 0.4333], ["Ga", 0.0, 0.5, 0.3901], ["Ga", 0.1667, 0.8333, 0.3901], ["Ga", 0.0, 0.0, 0.3901], ["Ga", 0.1667, 0.3333, 0.3901], ["Ga", 0.3333, 0.6667, 0.3901], ["Ga", 0.3333, 0.1667, 0.3901], ["Ga", 0.5, 0.5, 0.3901], ["Ga", 0.6667, 0.8333, 0.3901], ["Ga", 0.5, 0.0, 0.3901], ["Ga", 0.6667, 0.3333, 0.3901], ["Ga", 0.8333, 0.6667, 0.3901], ["Ga", 0.8333, 0.1667, 0.3901], ["N", 0.1667, 0.6667, 0.376], ["N", 0.3333, 1.0, 0.376], ["N", 0.1667, 0.1667, 0.376], ["N", 0.3333, 0.5, 0.376], ["N", 0.5, 0.8333, 0.376], ["N", 0.5, 0.3333, 0.376], ["N", 0.6667, 0.6667, 0.376], ["N", 0.8333, 1.0, 0.376], ["N", 0.6667, 0.1667, 0.376], ["N", 0.8333, 0.5, 0.376], ["N", 0.0, 0.8333, 0.376], ["N", 1.0, 0.3333, 0.376], ["H", 0.3333, 1.0, 0.3535], ["H", 0.1667, 0.1667, 0.3535], ["H", 0.3333, 0.5, 0.3535], ["H", 0.5, 0.8333, 0.3535], ["H", 0.6667, 0.6667, 0.3535], ["H", 0.6667, 0.1667, 0.3535], ["H", 0.8333, 0.5, 0.3535], ["H", 0.0, 0.8333, 0.3535], ["H", 1.0, 0.3333, 0.3535], ["Ga", 0.9998, 0.5051, 0.0003], ["Ga", 0.1675, 0.8348, 0.9991], ["Ga", 0.9937, 0.9955, 0.9983], ["Ga", 0.1652, 0.3337, 0.0071], ["Ga", 0.3309, 0.6717, 0.9977], ["Ga", 0.3335, 0.1671, 0.0004], ["Ga", 0.5005, 0.5005, 0.0009], ["Ga", 0.6604, 0.8297, 0.0012], ["Ga", 0.4993, 0.0025, 0.0008], ["Ga", 0.6635, 0.3294, 0.9972], ["Ga", 0.8308, 0.6675, 1.0], ["Ga", 0.8307, 0.1644, 0.0009], ["N", 0.1658, 0.6687, 0.0146], ["N", 0.3318, 0.0014, 0.0148], ["N", 0.1622, 0.1638, 0.0133], ["N", 0.3317, 0.503, 0.0135], ["N", 0.4964, 0.8342, 0.0146], ["N", 0.501, 0.334, 0.014], ["N", 0.6653, 0.6666, 0.0156], ["N", 0.8316, 0.9984, 0.0147], ["N", 0.6664, 0.1678, 0.0144], ["N", 0.828, 0.4976, 0.013], ["N", 0.0002, 0.8339, 0.0134], ["N", 0.9979, 0.3348, 0.014], ["Ga", 0.1672, 0.6676, 0.0571], ["Ga", 0.333, 0.9996, 0.0574], ["Ga", 0.166, 0.1641, 0.0577], ["Ga", 0.3352, 0.5028, 0.0577], ["Ga", 0.4996, 0.8336, 0.0572], ["Ga", 0.5012, 0.3335, 0.057], ["Ga", 0.6673, 0.6672, 0.0578], ["Ga", 0.8333, 0.9994, 0.0573], ["Ga", 0.6661, 0.1671, 0.0572], ["Ga", 0.8316, 0.4993, 0.0565], ["Ga", 0.0004, 0.8333, 0.0567], ["Ga", 0.9981, 0.3336, 0.058], ["N", 0.0, 0.5, 0.0715], ["N", 0.1667, 0.8333, 0.0715], ["N", 0.0, 0.0, 0.0715], ["N", 0.1667, 0.3333, 0.0715], ["N", 0.3333, 0.6667, 0.0715], ["N", 0.3333, 0.1667, 0.0715], ["N", 0.5, 0.5, 0.0715], ["N", 0.6667, 0.8333, 0.0715], ["N", 0.5, 0.0, 0.0715], ["N", 0.6667, 0.3333, 0.0715], ["N", 0.8333, 0.6667, 0.0715], ["N", 0.8333, 0.1667, 0.0715], ["Ga", 0.0, 0.5, 0.1147], ["Ga", 0.1667, 0.8333, 0.1147], ["Ga", 0.0, 0.0, 0.1147], ["Ga", 0.1667, 0.3333, 0.1147], ["Ga", 0.3333, 0.6667, 0.1147], ["Ga", 0.3333, 0.1667, 0.1147], ["Ga", 0.5, 0.5, 0.1147], ["Ga", 0.6667, 0.8333, 0.1147], ["Ga", 0.5, 0.0, 0.1147], ["Ga", 0.6667, 0.3333, 0.1147], ["Ga", 0.8333, 0.6667, 0.1147], ["Ga", 0.8333, 0.1667, 0.1147], ["N", 0.1667, 0.6667, 0.1288], ["N", 0.3333, 1.0, 0.1288], ["N", 0.1667, 0.1667, 0.1288], ["N", 0.3333, 0.5, 0.1288], ["N", 0.5, 0.8333, 0.1288], ["N", 0.5, 0.3333, 0.1288], ["N", 0.6667, 0.6667, 0.1288], ["N", 0.8333, 1.0, 0.1288], ["N", 0.6667, 0.1667, 0.1288], ["N", 0.8333, 0.5, 0.1288], ["N", 0.0, 0.8333, 0.1288], ["N", 1.0, 0.3333, 0.1288], ["Ga", 0.1667, 0.6667, 0.172], ["Ga", 0.3333, 1.0, 0.172], ["Ga", 0.1667, 0.1667, 0.172], ["Ga", 0.3333, 0.5, 0.172], ["Ga", 0.5, 0.8333, 0.172], ["Ga", 0.5, 0.3333, 0.172], ["Ga", 0.6667, 0.6667, 0.172], ["Ga", 0.8333, 1.0, 0.172], ["Ga", 0.6667, 0.1667, 0.172], ["Ga", 0.8333, 0.5, 0.172], ["Ga", 0.0, 0.8333, 0.172], ["Ga", 1.0, 0.3333, 0.172], ["N", 0.0, 0.5, 0.1862], ["N", 0.1667, 0.8333, 0.1862], ["N", 0.0, 0.0, 0.1862], ["N", 0.1667, 0.3333, 0.1862], ["N", 0.3333, 0.6667, 0.1862], ["N", 0.3333, 0.1667, 0.1862], ["N", 0.5, 0.5, 0.1862], ["N", 0.6667, 0.8333, 0.1862], ["N", 0.5, 0.0, 0.1862], ["N", 0.6667, 0.3333, 0.1862], ["N", 0.8333, 0.6667, 0.1862], ["N", 0.8333, 0.1667, 0.1862], ["Ga", 0.0, 0.5, 0.2294], ["Ga", 0.1667, 0.8333, 0.2294], ["Ga", 0.0, 0.0, 0.2294], ["Ga", 0.1667, 0.3333, 0.2294], ["Ga", 0.3333, 0.6667, 0.2294], ["Ga", 0.3333, 0.1667, 0.2294], ["Ga", 0.5, 0.5, 0.2294], ["Ga", 0.6667, 0.8333, 0.2294], ["Ga", 0.5, 0.0, 0.2294], ["Ga", 0.6667, 0.3333, 0.2294], ["Ga", 0.8333, 0.6667, 0.2294], ["Ga", 0.8333, 0.1667, 0.2294], ["N", 0.1667, 0.6667, 0.2435], ["N", 0.3333, 1.0, 0.2435], ["N", 0.1667, 0.1667, 0.2435], ["N", 0.3333, 0.5, 0.2435], ["N", 0.5, 0.8333, 0.2435], ["N", 0.5, 0.3333, 0.2435], ["N", 0.6667, 0.6667, 0.2435], ["N", 0.8333, 1.0, 0.2435], ["N", 0.6667, 0.1667, 0.2435], ["N", 0.8333, 0.5, 0.2435], ["N", 0.0, 0.8333, 0.2435], ["N", 1.0, 0.3333, 0.2435], ["H", 0.3333, 1.0, 0.266], ["H", 0.1667, 0.1667, 0.266], ["H", 0.3333, 0.5, 0.266], ["H", 0.5, 0.8333, 0.266], ["H", 0.6667, 0.6667, 0.266], ["H", 0.6667, 0.1667, 0.266], ["H", 0.8333, 0.5, 0.266], ["H", 0.0, 0.8333, 0.266], ["H", 1.0, 0.3333, 0.266], ["O", 0.5002, 0.9159, 0.7543], ["N", 0.7834, 0.8251, 0.9142], ["O", 0.4311, 0.2977, 0.7124], ["O", 0.1251, 0.2952, 0.6617], ["Ti", 0.4586, 0.1923, 0.9322], ["O", 0.5108, 0.1842, 0.8143], ["Ti", 0.5936, 0.6759, 0.7711], ["Ti", 0.209, 0.4141, 0.7621], ["O", 0.6963, 0.1798, 0.7111], ["O", 0.5152, 0.5246, 0.9612], ["O", 0.0059, 0.5178, 0.9606], ["O", 0.841, 0.1882, 0.661], ["O", 0.5852, 0.362, 0.855], ["O", 0.4342, 0.292, 0.9016], ["Ti", 0.6437, 0.3581, 0.8154], ["O", 0.332, 0.401, 0.8556], ["Ti", 0.9778, 0.1528, 0.6767], ["Ti", 0.886, 0.2389, 0.7383], ["O", 0.1919, 0.5378, 0.7308], ["O", 0.1721, 0.563, 0.907], ["O", 0.8119, 0.5729, 0.8248], ["O", 0.639, 0.6032, 0.7373], ["O", 0.7416, 0.4377, 0.7133], ["Ti", 0.9542, 0.8416, 0.9267], ["Ti", 0.3485, 0.6351, 0.9219], ["O", 0.6535, 0.8721, 0.86], ["O", 0.8891, 0.0287, 0.778], ["Ti", 0.5096, 0.3644, 0.677], ["Al", 0.9305, 0.5399, 0.8046], ["Ti", 0.7828, 0.3224, 0.6881], ["O", 0.0287, 0.9281, 0.7531], ["O", 0.0246, 0.7091, 0.7125], ["O", 0.8571, 0.8395, 0.7065], ["Ti", 0.0068, 0.8381, 0.6837], ["O", 0.9352, 0.1137, 0.7184], ["O", 0.1884, 0.8542, 0.9587], ["Ti", 0.6772, 0.9669, 0.7743], ["O", 0.5345, 0.0352, 0.8585], ["O", 0.4126, 0.4098, 0.6529], ["Ti", 0.745, 0.5206, 0.7467], ["Ti", 0.5562, 0.9203, 0.835], ["O", 0.6491, 0.2896, 0.9565], ["N", 0.0078, 0.3277, 0.77], ["O", 0.1127, 0.86, 0.7974], ["O", 0.8216, 0.6845, 0.9595], ["O", 0.1607, 0.1106, 0.8067], ["O", 0.7262, 0.0312, 0.9144], ["O", 0.3676, 0.9014, 0.8134], ["Ti", 0.0104, 0.5468, 0.9224], ["O", 0.6266, 0.5726, 0.6812], ["O", 0.6794, 0.5322, 0.909], ["N", 0.3688, 0.1005, 0.7651], ["O", 0.6341, 0.8214, 0.6632], ["Ti", 0.1999, 0.9453, 0.8814], ["O", 0.596, 0.6106, 0.8525], ["Al", 0.807, 0.9841, 0.9447], ["O", 0.0064, 0.2365, 0.829], ["Ti", 0.8775, 0.2269, 0.8016], ["Ti", 0.3463, 0.8798, 0.9391], ["N", 0.3461, 0.0162, 0.9087], ["O", 0.6671, 0.3452, 0.6593], ["O", 0.9922, 0.7005, 0.9141], ["Ti", 0.348, 0.7163, 0.7372], ["O", 0.8188, 0.3561, 0.8128], ["O", 0.9508, 0.3898, 0.7106], ["O", 0.3996, 0.6101, 0.7619], ["Ti", 0.0779, 0.7836, 0.7585], ["O", 0.7013, 0.8569, 0.745], ["O", 0.6057, 0.1964, 0.9039], ["O", 0.8926, 0.7163, 0.6583], ["O", 0.02, 0.5321, 0.663], ["N", 0.3329, 0.701, 0.9571], ["N", 0.7315, 0.1564, 0.7638], ["O", 0.5541, 0.548, 0.8013], ["O", 0.173, 0.781, 0.8629], ["O", 0.6635, 0.8288, 0.9608], ["O", 0.6494, 0.3932, 0.7739], ["O", 0.2199, 0.2712, 0.7462], ["Ti", 0.3131, 0.0388, 0.8067], ["O", 0.826, 0.146, 0.9607], ["Ti", 0.092, 0.5904, 0.6995], ["O", 0.3894, 0.1676, 0.6586], ["O", 0.7087, 0.0566, 0.8143], ["Ti", 0.6329, 0.8503, 0.8987], ["Ti", 0.2389, 0.7347, 0.8324], ["O", 0.9641, 0.9838, 0.9576], ["Ti", 0.4447, 0.7889, 0.6743], ["N", 0.2666, 0.4167, 0.803], ["Al", 0.8897, 0.9516, 0.7392], ["Ti", 0.4173, 0.548, 0.8298], ["Ti", 0.4794, 0.1642, 0.869], ["Ti", 0.5404, 0.472, 0.8845], ["O", 0.3403, 0.6402, 0.6541], ["O", 0.2302, 0.7763, 0.7552], ["O", 0.7917, 0.7437, 0.785], ["Ti", 0.186, 0.2714, 0.8286], ["O", 0.5871, 0.8052, 0.7995], ["O", 0.9016, 0.8706, 0.8324], ["O", 0.4451, 0.9493, 0.6587], ["O", 0.8778, 0.3648, 0.9119], ["O", 0.9835, 0.0038, 0.66], ["O", 0.0997, 0.5927, 0.8133], ["Ti", 0.5227, 0.0884, 0.7445], ["Al", 0.3253, 0.0077, 0.6786], ["Ti", 0.6596, 0.7225, 0.6991], ["O", 0.1698, 0.878, 0.659], ["O", 0.4867, 0.0164, 0.9597], ["Ti", 0.7398, 0.2165, 0.929], ["O", 0.5059, 0.62, 0.9072], ["N", 0.2993, 0.0762, 0.851], ["Ti", 0.2886, 0.1536, 0.7331], ["O", 0.4286, 0.0463, 0.7113], ["O", 0.2788, 0.7473, 0.6989], ["O", 0.1878, 0.0202, 0.7038], ["O", 0.0654, 0.9682, 0.8992], ["O", 0.3466, 0.1883, 0.9607], ["Ti", 0.7492, 0.6969, 0.8247], ["O", 0.4907, 0.7278, 0.7096], ["Ti", 0.9905, 0.9488, 0.7978], ["O", 0.4407, 0.8161, 0.9073], ["O", 0.38, 0.6926, 0.8402], ["O", 0.9283, 0.5991, 0.7673], ["Ti", 0.6607, 0.6462, 0.9387]]}, "structure_after_r2scan": {"lattice_angstrom": [[9.567, 5.524, 0.0], [-9.567, 5.524, 0.0], [0.0, 0.0, 45.291]], "sites_fractional": [["Ga", 0.0073, 0.506, 0.6216], ["Ga", 0.1681, 0.8389, 0.6189], ["Ga", 0.0025, 0.0014, 0.6186], ["Ga", 0.1707, 0.3342, 0.6216], ["Ga", 0.3331, 0.6643, 0.6152], ["Ga", 0.3412, 0.1713, 0.6199], ["Ga", 0.4943, 0.4958, 0.618], ["Ga", 0.6665, 0.8323, 0.6221], ["Ga", 0.4948, 0.9965, 0.6196], ["Ga", 0.6678, 0.3349, 0.6185], ["Ga", 0.839, 0.6703, 0.6199], ["Ga", 0.8345, 0.1705, 0.6194], ["N", 0.1675, 0.6714, 0.6053], ["N", 0.3346, 0.0021, 0.6044], ["N", 0.1716, 0.1689, 0.6062], ["N", 0.3295, 0.4958, 0.6035], ["N", 0.5041, 0.8348, 0.605], ["N", 0.5049, 0.3348, 0.6036], ["N", 0.6672, 0.666, 0.6074], ["N", 0.832, 0.0004, 0.6064], ["N", 0.665, 0.1647, 0.6064], ["N", 0.8386, 0.5024, 0.6065], ["N", 0.0015, 0.8366, 0.6042], ["N", 0.0034, 0.3377, 0.6064], ["Ga", 0.1657, 0.6672, 0.5621], ["Ga", 0.3335, 0.0005, 0.562], ["Ga", 0.1681, 0.1676, 0.5628], ["Ga", 0.3321, 0.4981, 0.5613], ["Ga", 0.5017, 0.8346, 0.5621], ["Ga", 0.5003, 0.3329, 0.5616], ["Ga", 0.6669, 0.6669, 0.563], ["Ga", 0.8326, 0.9997, 0.5628], ["Ga", 0.6661, 0.166, 0.5626], ["Ga", 0.8346, 0.5006, 0.5628], ["Ga", 0.0005, 0.834, 0.5618], ["Ga", 0.0013, 0.3347, 0.563], ["N", 0.0, 0.5, 0.548], ["N", 0.1667, 0.8333, 0.548], ["N", 0.0, 0.0, 0.548], ["N", 0.1667, 0.3333, 0.548], ["N", 0.3333, 0.6667, 0.548], ["N", 0.3333, 0.1667, 0.548], ["N", 0.5, 0.5, 0.548], ["N", 0.6667, 0.8333, 0.548], ["N", 0.5, 0.0, 0.548], ["N", 0.6667, 0.3333, 0.548], ["N", 0.8333, 0.6667, 0.548], ["N", 0.8333, 0.1667, 0.548], ["Ga", 0.0, 0.5, 0.5048], ["Ga", 0.1667, 0.8333, 0.5048], ["Ga", 0.0, 0.0, 0.5048], ["Ga", 0.1667, 0.3333, 0.5048], ["Ga", 0.3333, 0.6667, 0.5048], ["Ga", 0.3333, 0.1667, 0.5048], ["Ga", 0.5, 0.5, 0.5048], ["Ga", 0.6667, 0.8333, 0.5048], ["Ga", 0.5, 0.0, 0.5048], ["Ga", 0.6667, 0.3333, 0.5048], ["Ga", 0.8333, 0.6667, 0.5048], ["Ga", 0.8333, 0.1667, 0.5048], ["N", 0.1667, 0.6667, 0.4907], ["N", 0.3333, 1.0, 0.4907], ["N", 0.1667, 0.1667, 0.4907], ["N", 0.3333, 0.5, 0.4907], ["N", 0.5, 0.8333, 0.4907], ["N", 0.5, 0.3333, 0.4907], ["N", 0.6667, 0.6667, 0.4907], ["N", 0.8333, 1.0, 0.4907], ["N", 0.6667, 0.1667, 0.4907], ["N", 0.8333, 0.5, 0.4907], ["N", 0.0, 0.8333, 0.4907], ["N", 1.0, 0.3333, 0.4907], ["Ga", 0.1667, 0.6667, 0.4475], ["Ga", 0.3333, 1.0, 0.4475], ["Ga", 0.1667, 0.1667, 0.4475], ["Ga", 0.3333, 0.5, 0.4475], ["Ga", 0.5, 0.8333, 0.4475], ["Ga", 0.5, 0.3333, 0.4475], ["Ga", 0.6667, 0.6667, 0.4475], ["Ga", 0.8333, 1.0, 0.4475], ["Ga", 0.6667, 0.1667, 0.4475], ["Ga", 0.8333, 0.5, 0.4475], ["Ga", 0.0, 0.8333, 0.4475], ["Ga", 1.0, 0.3333, 0.4475], ["N", 0.0, 0.5, 0.4333], ["N", 0.1667, 0.8333, 0.4333], ["N", 0.0, 0.0, 0.4333], ["N", 0.1667, 0.3333, 0.4333], ["N", 0.3333, 0.6667, 0.4333], ["N", 0.3333, 0.1667, 0.4333], ["N", 0.5, 0.5, 0.4333], ["N", 0.6667, 0.8333, 0.4333], ["N", 0.5, 0.0, 0.4333], ["N", 0.6667, 0.3333, 0.4333], ["N", 0.8333, 0.6667, 0.4333], ["N", 0.8333, 0.1667, 0.4333], ["Ga", 0.0, 0.5, 0.3901], ["Ga", 0.1667, 0.8333, 0.3901], ["Ga", 0.0, 0.0, 0.3901], ["Ga", 0.1667, 0.3333, 0.3901], ["Ga", 0.3333, 0.6667, 0.3901], ["Ga", 0.3333, 0.1667, 0.3901], ["Ga", 0.5, 0.5, 0.3901], ["Ga", 0.6667, 0.8333, 0.3901], ["Ga", 0.5, 0.0, 0.3901], ["Ga", 0.6667, 0.3333, 0.3901], ["Ga", 0.8333, 0.6667, 0.3901], ["Ga", 0.8333, 0.1667, 0.3901], ["N", 0.1667, 0.6667, 0.376], ["N", 0.3333, 1.0, 0.376], ["N", 0.1667, 0.1667, 0.376], ["N", 0.3333, 0.5, 0.376], ["N", 0.5, 0.8333, 0.376], ["N", 0.5, 0.3333, 0.376], ["N", 0.6667, 0.6667, 0.376], ["N", 0.8333, 1.0, 0.376], ["N", 0.6667, 0.1667, 0.376], ["N", 0.8333, 0.5, 0.376], ["N", 0.0, 0.8333, 0.376], ["N", 1.0, 0.3333, 0.376], ["H", 0.3333, 1.0, 0.3535], ["H", 0.1667, 0.1667, 0.3535], ["H", 0.3333, 0.5, 0.3535], ["H", 0.5, 0.8333, 0.3535], ["H", 0.6667, 0.6667, 0.3535], ["H", 0.6667, 0.1667, 0.3535], ["H", 0.8333, 0.5, 0.3535], ["H", 0.0, 0.8333, 0.3535], ["H", 1.0, 0.3333, 0.3535], ["Ga", 0.9998, 0.5028, 1.0], ["Ga", 0.1672, 0.8333, 0.999], ["Ga", 0.9938, 0.9936, 0.9982], ["Ga", 0.1649, 0.3325, 0.0068], ["Ga", 0.3306, 0.6699, 0.9977], ["Ga", 0.334, 0.1658, 0.0003], ["Ga", 0.5006, 0.4995, 0.0008], ["Ga", 0.6607, 0.8282, 0.001], ["Ga", 0.4984, 1.0, 0.0004], ["Ga", 0.664, 0.3266, 0.9969], ["Ga", 0.8306, 0.6658, 0.0], ["Ga", 0.8304, 0.1613, 0.0006], ["N", 0.1652, 0.6669, 0.0144], ["N", 0.3319, 0.9997, 0.0147], ["N", 0.1628, 0.1629, 0.0131], ["N", 0.3318, 0.5016, 0.0136], ["N", 0.4966, 0.8329, 0.0144], ["N", 0.5018, 0.3326, 0.0138], ["N", 0.6655, 0.6652, 0.0155], ["N", 0.832, 0.9965, 0.0147], ["N", 0.6661, 0.1651, 0.0142], ["N", 0.8284, 0.4958, 0.0128], ["N", 0.0002, 0.8323, 0.0135], ["N", 0.9971, 0.3322, 0.014], ["Ga", 0.167, 0.6674, 0.0569], ["Ga", 0.3331, 0.9993, 0.0572], ["Ga", 0.1659, 0.164, 0.0575], ["Ga", 0.3351, 0.5027, 0.0575], ["Ga", 0.4996, 0.8336, 0.0571], ["Ga", 0.5014, 0.3334, 0.0568], ["Ga", 0.6673, 0.6671, 0.0577], ["Ga", 0.8332, 0.9991, 0.0572], ["Ga", 0.666, 0.1667, 0.057], ["Ga", 0.8316, 0.499, 0.0564], ["Ga", 0.0003, 0.833, 0.0566], ["Ga", 0.9979, 0.3334, 0.0578], ["N", 0.0, 0.5, 0.0715], ["N", 0.1667, 0.8333, 0.0715], ["N", 0.0, 0.0, 0.0715], ["N", 0.1667, 0.3333, 0.0715], ["N", 0.3333, 0.6667, 0.0715], ["N", 0.3333, 0.1667, 0.0715], ["N", 0.5, 0.5, 0.0715], ["N", 0.6667, 0.8333, 0.0715], ["N", 0.5, 0.0, 0.0715], ["N", 0.6667, 0.3333, 0.0715], ["N", 0.8333, 0.6667, 0.0715], ["N", 0.8333, 0.1667, 0.0715], ["Ga", 0.0, 0.5, 0.1147], ["Ga", 0.1667, 0.8333, 0.1147], ["Ga", 0.0, 0.0, 0.1147], ["Ga", 0.1667, 0.3333, 0.1147], ["Ga", 0.3333, 0.6667, 0.1147], ["Ga", 0.3333, 0.1667, 0.1147], ["Ga", 0.5, 0.5, 0.1147], ["Ga", 0.6667, 0.8333, 0.1147], ["Ga", 0.5, 0.0, 0.1147], ["Ga", 0.6667, 0.3333, 0.1147], ["Ga", 0.8333, 0.6667, 0.1147], ["Ga", 0.8333, 0.1667, 0.1147], ["N", 0.1667, 0.6667, 0.1288], ["N", 0.3333, 1.0, 0.1288], ["N", 0.1667, 0.1667, 0.1288], ["N", 0.3333, 0.5, 0.1288], ["N", 0.5, 0.8333, 0.1288], ["N", 0.5, 0.3333, 0.1288], ["N", 0.6667, 0.6667, 0.1288], ["N", 0.8333, 1.0, 0.1288], ["N", 0.6667, 0.1667, 0.1288], ["N", 0.8333, 0.5, 0.1288], ["N", 0.0, 0.8333, 0.1288], ["N", 1.0, 0.3333, 0.1288], ["Ga", 0.1667, 0.6667, 0.172], ["Ga", 0.3333, 1.0, 0.172], ["Ga", 0.1667, 0.1667, 0.172], ["Ga", 0.3333, 0.5, 0.172], ["Ga", 0.5, 0.8333, 0.172], ["Ga", 0.5, 0.3333, 0.172], ["Ga", 0.6667, 0.6667, 0.172], ["Ga", 0.8333, 1.0, 0.172], ["Ga", 0.6667, 0.1667, 0.172], ["Ga", 0.8333, 0.5, 0.172], ["Ga", 0.0, 0.8333, 0.172], ["Ga", 1.0, 0.3333, 0.172], ["N", 0.0, 0.5, 0.1862], ["N", 0.1667, 0.8333, 0.1862], ["N", 0.0, 0.0, 0.1862], ["N", 0.1667, 0.3333, 0.1862], ["N", 0.3333, 0.6667, 0.1862], ["N", 0.3333, 0.1667, 0.1862], ["N", 0.5, 0.5, 0.1862], ["N", 0.6667, 0.8333, 0.1862], ["N", 0.5, 0.0, 0.1862], ["N", 0.6667, 0.3333, 0.1862], ["N", 0.8333, 0.6667, 0.1862], ["N", 0.8333, 0.1667, 0.1862], ["Ga", 0.0, 0.5, 0.2294], ["Ga", 0.1667, 0.8333, 0.2294], ["Ga", 0.0, 0.0, 0.2294], ["Ga", 0.1667, 0.3333, 0.2294], ["Ga", 0.3333, 0.6667, 0.2294], ["Ga", 0.3333, 0.1667, 0.2294], ["Ga", 0.5, 0.5, 0.2294], ["Ga", 0.6667, 0.8333, 0.2294], ["Ga", 0.5, 0.0, 0.2294], ["Ga", 0.6667, 0.3333, 0.2294], ["Ga", 0.8333, 0.6667, 0.2294], ["Ga", 0.8333, 0.1667, 0.2294], ["N", 0.1667, 0.6667, 0.2435], ["N", 0.3333, 1.0, 0.2435], ["N", 0.1667, 0.1667, 0.2435], ["N", 0.3333, 0.5, 0.2435], ["N", 0.5, 0.8333, 0.2435], ["N", 0.5, 0.3333, 0.2435], ["N", 0.6667, 0.6667, 0.2435], ["N", 0.8333, 1.0, 0.2435], ["N", 0.6667, 0.1667, 0.2435], ["N", 0.8333, 0.5, 0.2435], ["N", 0.0, 0.8333, 0.2435], ["N", 1.0, 0.3333, 0.2435], ["H", 0.3333, 1.0, 0.266], ["H", 0.1667, 0.1667, 0.266], ["H", 0.3333, 0.5, 0.266], ["H", 0.5, 0.8333, 0.266], ["H", 0.6667, 0.6667, 0.266], ["H", 0.6667, 0.1667, 0.266], ["H", 0.8333, 0.5, 0.266], ["H", 0.0, 0.8333, 0.266], ["H", 1.0, 0.3333, 0.266], ["O", 0.5013, 0.9128, 0.7525], ["N", 0.7862, 0.8168, 0.9144], ["O", 0.4262, 0.2997, 0.713], ["O", 0.1279, 0.2957, 0.6618], ["Ti", 0.4603, 0.1792, 0.9326], ["O", 0.5144, 0.16, 0.8167], ["Ti", 0.5967, 0.6754, 0.7721], ["Ti", 0.2191, 0.4023, 0.7636], ["O", 0.6921, 0.1561, 0.7092], ["O", 0.5111, 0.5194, 0.9612], ["O", 0.006, 0.5036, 0.9603], ["O", 0.8451, 0.187, 0.661], ["O", 0.5964, 0.3416, 0.8568], ["O", 0.4329, 0.2764, 0.9025], ["Ti", 0.6567, 0.3322, 0.8173], ["O", 0.3431, 0.3835, 0.8572], ["Ti", 0.9822, 0.1514, 0.6771], ["Ti", 0.8935, 0.2408, 0.7394], ["O", 0.1955, 0.5267, 0.7297], ["O", 0.1751, 0.5503, 0.9067], ["O", 0.8134, 0.5527, 0.8242], ["O", 0.6557, 0.6033, 0.7403], ["O", 0.716, 0.4046, 0.7151], ["Ti", 0.9558, 0.8284, 0.9275], ["Ti", 0.3535, 0.6307, 0.9216], ["O", 0.6593, 0.8537, 0.8584], ["O", 0.8929, 0.0313, 0.7792], ["Ti", 0.5129, 0.3644, 0.6784], ["Al", 0.9345, 0.5215, 0.8043], ["Ti", 0.7744, 0.3042, 0.6885], ["O", 0.0195, 0.9107, 0.7543], ["O", 0.0242, 0.7006, 0.7123], ["O", 0.863, 0.8433, 0.7063], ["Ti", 0.0097, 0.8324, 0.6847], ["O", 0.9427, 0.1159, 0.7191], ["O", 0.1854, 0.8476, 0.9586], ["Ti", 0.681, 0.9671, 0.7737], ["O", 0.5268, 0.0058, 0.8595], ["O", 0.422, 0.4163, 0.6539], ["Ti", 0.7346, 0.4956, 0.7484], ["Ti", 0.5618, 0.9041, 0.8341], ["O", 0.6501, 0.2794, 0.9564], ["N", 0.0186, 0.3216, 0.771], ["O", 0.1051, 0.8402, 0.7973], ["O", 0.8217, 0.6775, 0.9596], ["O", 0.1656, 0.092, 0.8058], ["O", 0.7287, 0.0216, 0.9138], ["O", 0.3612, 0.8838, 0.8133], ["Ti", 0.0122, 0.5332, 0.922], ["O", 0.6334, 0.5702, 0.6839], ["O", 0.6762, 0.5161, 0.9108], ["N", 0.374, 0.0928, 0.7659], ["O", 0.6376, 0.82, 0.6638], ["Ti", 0.197, 0.9357, 0.8803], ["O", 0.6021, 0.5917, 0.854], ["Al", 0.8082, 0.9742, 0.944], ["O", 0.0202, 0.2138, 0.8309], ["Ti", 0.8989, 0.2065, 0.803], ["Ti", 0.3419, 0.869, 0.9388], ["N", 0.3459, 0.0026, 0.907], ["O", 0.6661, 0.3398, 0.6597], ["O", 0.991, 0.6856, 0.9145], ["Ti", 0.3464, 0.7051, 0.7376], ["O", 0.8315, 0.3378, 0.8133], ["O", 0.9436, 0.3874, 0.7111], ["O", 0.4012, 0.5972, 0.762], ["Ti", 0.0716, 0.7674, 0.7587], ["O", 0.7096, 0.8556, 0.7456], ["O", 0.6042, 0.1797, 0.9043], ["O", 0.8936, 0.7137, 0.6587], ["O", 0.0343, 0.5343, 0.6627], ["N", 0.3314, 0.6943, 0.957], ["N", 0.734, 0.1543, 0.7627], ["O", 0.562, 0.5559, 0.8025], ["O", 0.1729, 0.7693, 0.8634], ["O", 0.6643, 0.8237, 0.9609], ["O", 0.6427, 0.3757, 0.7776], ["O", 0.2223, 0.2569, 0.748], ["Ti", 0.3161, 0.028, 0.8071], ["O", 0.8252, 0.1368, 0.9605], ["Ti", 0.096, 0.5839, 0.6997], ["O", 0.3857, 0.1669, 0.659], ["O", 0.7141, 0.0496, 0.8145], ["Ti", 0.636, 0.8393, 0.8978], ["Ti", 0.2413, 0.7205, 0.8334], ["O", 0.9643, 0.9754, 0.9577], ["Ti", 0.449, 0.7886, 0.6756], ["N", 0.2782, 0.3963, 0.8045], ["Al", 0.8969, 0.9539, 0.7395], ["Ti", 0.4214, 0.5324, 0.8315], ["Ti", 0.4806, 0.1394, 0.8694], ["Ti", 0.5452, 0.4472, 0.8841], ["O", 0.3448, 0.6425, 0.6548], ["O", 0.2242, 0.7585, 0.7557], ["O", 0.797, 0.7525, 0.7891], ["Ti", 0.2023, 0.2485, 0.8301], ["O", 0.5752, 0.8046, 0.7971], ["O", 0.9163, 0.8522, 0.8356], ["O", 0.4484, 0.9498, 0.6598], ["O", 0.8788, 0.3522, 0.911], ["O", 0.9872, 0.0056, 0.6597], ["O", 0.1047, 0.5813, 0.8131], ["Ti", 0.5266, 0.085, 0.7445], ["Al", 0.3263, 0.0074, 0.6786], ["Ti", 0.666, 0.7238, 0.6999], ["O", 0.1719, 0.8758, 0.6591], ["O", 0.4829, 0.0072, 0.9592], ["Ti", 0.7426, 0.2052, 0.929], ["O", 0.5146, 0.6221, 0.9075], ["N", 0.2987, 0.0737, 0.851], ["Ti", 0.2951, 0.1437, 0.733], ["O", 0.4264, 0.0606, 0.7119], ["O", 0.2846, 0.7471, 0.7002], ["O", 0.1819, 0.0095, 0.7044], ["O", 0.0667, 0.9563, 0.9004], ["O", 0.3481, 0.1779, 0.9605], ["Ti", 0.7575, 0.682, 0.8274], ["O", 0.4954, 0.7231, 0.7104], ["Ti", 0.9872, 0.9271, 0.7992], ["O", 0.4418, 0.8085, 0.9071], ["O", 0.3841, 0.6775, 0.8408], ["O", 0.9211, 0.5798, 0.7674], ["Ti", 0.6587, 0.6363, 0.9384]]}, "definitions": "The barrier for holes is the channel's valence edge less the insulator's, and that for electrons is the insulator's conduction edge less the channel's. By our own rule, the glass's valence edge passes over one filled level for every 20 anions, which in oxides usually puts it 0.2 to 0.7 eV under the highest, and with nitrogen can put it further. Its conduction edge passes over up to as many empty levels that are spread over fewer than ten atoms.", "run_times": ["r²SCAN and HSE06 on the channel's crystal (4 atoms): 11 s on 16 vCPUs (Intel Xeon).", "melt, quench and vibrations of the glass with PET-MAD, 6 runs (108 atoms): 2,006 to 2,192 s each on 4 vCPUs (AMD EPYC).", "r²SCAN relaxation of the glass in the DFT code, 6 runs (108 atoms): 226 to 893 s each on 16 vCPUs (AMD EPYC, Intel Xeon).", "levels of the glass in the DFT code, once with HSE06 and twice with dielectric-dependent PBE0, 6 runs (108 atoms): 317 to 508 s each on 16 vCPUs (AMD EPYC).", "melt and quench of the insulator on the channel with PET-MAD, 10 runs (291 atoms): 757 to 1,896 s each on 16 vCPUs (AMD EPYC, Intel Xeon).", "r²SCAN relaxation of the stack in the DFT code, 10 runs (381 atoms): 476 to 1,617 s each on 16 vCPUs (Intel Xeon)."]}